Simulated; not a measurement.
{"formula": "La4SnBiN", "space_group": "Cmcm", "property": "electric field gradients and quadrupole couplings", "method": {"name": "r²SCAN+rVV10", "program": "dft", "known_error": "In our tests on 74 crystals, none a known magnet or with a U, 83 quadrupole couplings lay typically 10% from the measured ones, but small ones can be far off, and in four salts with nearly degenerate d orbitals Fe's Mössbauer splittings were mostly 1.6 to 3 times too large."}, "notes": ["The gradients are for atoms at rest. Vzz is the tensor's principal value of largest size. A coupling is the size of eQVzz/h, for the isotope's tabulated quadrupole moment Q (Stone, IAEA, INDC(NDS)-0833, 2021, and for Bi arXiv:2503.19488). A site's number counts its element's sites in the structure's order. The gradients are calculated with harder PAW data than usual, which can change the gradients at elements other than Bi by about a tenth.", "Spin–orbit coupling is left out, which can move the gradients at and beside Sn and Bi. In our tests it moved some heavy elements' by next to nothing, and Bi's in Bi₂Se₃ by over half.", "The gradients are those of the magnetic state, whose order, uneven filling of the orbitals or slight distortion can give a site a gradient or an asymmetry that the structure's symmetry forbids. Where it makes a site's atoms differ, the largest is given. An NQR line leaves out the hyperfine field of that order, which would split it.", "The remaining notes are on the crystal's structure and ground state.", "r²SCAN+rVV10 can give a metal moments that are too large, or that the real one lacks, and can choose the wrong order."], "caution": "Some of these results are doubtful; see the notes after them.", "values": {"sites": {"La1": {"Vzz_1e21_V_per_m2": -5.21, "asymmetry": 0.17, "isotope": "139La", "quadrupole_coupling_size_MHz": 26.0, "highest_NQR_line_MHz": 5.55}, "La2": {"Vzz_1e21_V_per_m2": -12.2, "asymmetry": 0.51, "isotope": "139La", "quadrupole_coupling_size_MHz": 60.8, "highest_NQR_line_MHz": 12.7}, "La3": {"Vzz_1e21_V_per_m2": -28.8, "asymmetry": 0.47, "isotope": "139La", "quadrupole_coupling_size_MHz": 144, "highest_NQR_line_MHz": 30.1}, "Sn": {"Vzz_1e21_V_per_m2": -4.18, "asymmetry": 0.67}, "Bi": {"Vzz_1e21_V_per_m2": 9.22, "asymmetry": 0.32, "Vzz_axis": "along a (towards a neighbouring La)", "isotope": "209Bi", "quadrupole_coupling_size_MHz": 94.1, "highest_NQR_line_MHz": 15.5}, "N": {"Vzz_1e21_V_per_m2": 2.71, "asymmetry": 0.08, "isotope": "14N", "quadrupole_coupling_size_MHz": 1.34, "highest_NQR_line_MHz": 1.03}}}, "structure": {"cell": {"a": 6.897, "b": 17.839, "c": 6.869}, "sites": [["La", "4c", 0, 0.0709, 0.25], ["La", "4c", 0, 0.4145, 0.25], ["La", "8d", 0.25, 0.25, 0], ["Sn", "4c", 0, 0.8884, 0.25], ["Bi", "4c", 0, 0.6087, 0.25], ["N", "4c", 0, 0.2798, 0.25]], "relaxed_in": "r²SCAN+rVV10", "starting_structure": "a calculated one from the Alexandria database"}, "ground_state": {"method": "r²SCAN+rVV10", "program": "dft", "energy_above_hull_meV_per_atom": 63, "magnetic_order": "ferromagnetic"}, "notes_on_the_results": {"notes": ["By Löwdin's projections, Bi's p orbital along the axis of Vzz holds 1.27 electrons, and the two across it 1.29 each on average. These counts move charge from anions to cations, so they compare only between sites with like neighbours, and to about 0.03 electron. In our tests an imbalance of under 0.2 electron followed the gradient poorly.", "At La1, La2, La3, Sn and N, a coarser mesh of k-points may change the gradient by up to a quarter, or by 0.04 × 10²¹ V/m² where it is small."]}, "run_times": {"this_property": ["r²SCAN+rVV10 single point with electric field gradients, 2 runs (14 atoms, spin-polarised, 800 eV cutoff): 3.7 min (200 k-points) and 8.8 min (480 k-points) on 16 vCPUs (Intel Xeon).", "r²SCAN+rVV10 single point (14 atoms, 200 k-points, spin-polarised): 2.0 min on 16 vCPUs (Intel Xeon).", "Together these used 3.9 vCPU-hours."]}}